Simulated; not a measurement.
{"fragment": "SiBr", "formula": "SiBr", "covered_by": "Si*, 24 in the cell, or 17.6 a nm²", "face": "C54-TiSi₂(111)", "about": "Part of a network of reactions for the thermal atomic layer deposition of TiSi2 on itself. The slab was cut from the crystal at rev-vdW-DF2's lattice (a = 4.805, b = 8.267, c = 8.541 Å), and is 6.9 Å thick, with its lowest 42% of atoms held and Si outermost. In rev-vdW-DF2 it had the lowest surface energy of 26 endings of 9 low-index faces that aren't polar, each in its smallest cell, at chemical potentials midway between those of the film's equilibria with its two neighbouring solids. In rev-vdW-DF2's tests of this slab with Cl, CO and an adatom, a finer k-mesh than the energies' moved an energy of adsorption by up to 0.01 eV (1.1%), a wider cell (where the site was the same) by 0.006 eV (0.5%), and more held layers by 0.04 eV (3.5%), where the percentages are of those energies' mean size. The film is taken to be this form of the crystal, though it may grow in another, or be amorphous.", "method": "Plane-wave PAW DFT in our DFT code. rev-vdW-DF2 made the structures and vibrations, from starts that learned potentials proposed, and r²SCAN+rVV10, optB88-vdW and RPBE are single points on those structures. optB88-vdW is close kin to rev-vdW-DF2, so their agreement shows little. RPBE has no dispersion, so it binds large fragments too weakly, to the slab and to each other. A star marks what is adsorbed. Energies are electronic, with no zero-point energy unless they say so. PET-MAD ran with D3 dispersion. The slab is Ti24Si48, with its lowest 30 atoms held, in a cell of 1.36 nm² by 25 Å, with a dipole correction. Its k-mesh is 2×2 shifted for structures and 3×3 for energies, which are extrapolated from a Gaussian smearing of 0.2 eV. Each energy had a search for lower electronic states. rev-vdW-DF2's also tested for a magnet, and the other methods have spin only where it found one. In a bond or a structure the slab's atoms are marked (s) and the layer's (l), and z is from the slab's highest atom under the layer alone. Atoms count as bonded within 1.22 times the sum of their covalent radii plus 0.1 Å, and hollows of different stacking aren't told apart. Wavenumbers are with the slab held still, so by the reduced mass the stretch of a bond to one of its atoms is too low, by up to about half where that atom is much the lighter. The layer is held still too, so the stretch of a heavy atom's bond to one of its light atoms can be several times too low. The layer serves as the surface. Its atoms stay near their places in the lowest arrangement found in which all touch the slab, and none of the slab's moves by over about 1.8 Å. Each energy is taken against that layer alone. Whatever the equation names is added to the whole layer. Whether such a layer would form, or last at a process's temperature, isn't tested here.", "the_layer_alone_in_rev-vdW-DF2": {"copies_by_their_bonds": {"Si to 1 Si": 9, "Si to 2 Si and 1 Ti": 6, "Si to 4 Si and 2 Ti": 3, "Si to 3 Si and 2 Ti": 2, "Si to 2 Si": 1, "Si to 2 Si and 2 Ti": 1, "Si to 3 Si and 1 Ti": 1, "Si to 1 Si and 1 Ti": 1}, "contacts_of_bonding_length_between_copies": {"Si–Si": 41}, "it_rebuilds_the_face": "It moves atoms of the slab by up to about 1.1 Å."}, "known_errors": ["Against 9 binding energies of H, O and small molecules on Ru, Rh and Ir, derived from measurements, the mean absolute error was 0.33 eV (29% of the mean size) in rev-vdW-DF2, 0.49 (43%) in r²SCAN+rVV10, 0.33 (29%) in optB88-vdW and 0.29 (25%) in RPBE. In rev-vdW-DF2, all of them were too strong. RPBE's error is mostly that of NH₃ and two alkanes, which it binds too weakly or not at all. In rev-vdW-DF2, 7 differences between them of over 0.2 eV (0.61 on average) were 25% off, and 100% had the right sign. So rev-vdW-DF2 missed our pass mark (0.2 eV and 25%, with differences under 50% off and 85% right in sign). Trends between faces are barely tested. No measured case had a halogen, a precursor or a large ligand, or was on Mo or a compound.", "That check is of clean faces. Among spectators only two values were checked, water's binding among O on Ru and CO's barrier to burning among O on Rh (with 0.44 of a layer, against the measured 0.5), and the mean absolute error was 0.18 eV (20% of the mean size) in rev-vdW-DF2, 0.33 (37%) in r²SCAN+rVV10, 0.18 (21%) in optB88-vdW and 0.27 (30%) in RPBE. These are too few for a pass.", "A lower arrangement may exist. A fragment that is no step's reactant has seldom had such a start.", "Of 161 random states and tops on covered faces, a search twice as long from another seed found one lower by over 0.1 eV for 29 (18%), by 1.12 eV at most, and only a higher one for 25. It found one for 1 of the 2 that had none.", "In 14 random cases with no spin in the narrower cells, VASP's r²SCAN+rVV10 gave the saddles' heights over their two ends within 0.008 eV of this program's on average (1.0% of their mean size), and 0.04 eV at worst."], "search": "The learned potential PET-MAD relaxed 40 starts, and then 16 changes to the lowest. Another learned potential relaxed the lowest again, with more starts. DFT relaxed 5 of the proposed structures.", "reaction": "SiH4(g) + HBr(g) → SiBr* + 2.5 H2(g)", "its_energy_eV": {"covered": {"rev-vdW-DF2": -1.87, "r²SCAN+rVV10": -1.7, "optB88-vdW": -2.02, "RPBE": -1.24, "range": "0.78 eV, 46% of their mean size (0.32 eV without RPBE)", "signs": "agree"}, "clean": {"rev-vdW-DF2": -1.09, "r²SCAN+rVV10": -0.97, "optB88-vdW": -0.95, "RPBE": -0.51}}, "rise_from_the_clean_face_eV": {"rev-vdW-DF2": -0.78, "r²SCAN+rVV10": -0.72, "optB88-vdW": -1.06, "RPBE": -0.73, "range": "0.34 eV, 41% of their mean size (0.34 eV without RPBE)", "signs": "agree"}, "in_rev-vdW-DF2": {"bonded": "Si to 3 Si", "bonded_on_the_clean_face": "Si to 3 Si and 2 Ti", "bonds_to_the_slab_Å": {"Si1–Si(l)": [2.35, 2.35, 2.37]}, "own_bonds_Å": {"Si1–Br2": 2.28}, "bader_charge_e": -0.14, "bader_charges_e": {"Si1": 0.5, "Br2": -0.64}, "work_function_eV": {"the_layer_alone": 4.53, "with_it": 4.78}, "wavenumbers_cm-1": "37 48 116 286 353 397", "structure_Å": "Si1 0.00 0.00 2.52; Br2 -0.15 0.98 4.57; Si(l) 1.34 -1.91 2.25; Si(l) 0.57 1.55 0.82; Si(l) -2.13 -0.18 1.53"}, "doubts": ["Some of these results are doubtful; see the notes after them."], "notes_on_the_results": {"doubts": ["SiBr* moves distant atoms of the slab or the layer by up to 1.55 Å, so its energy may include a change of the face itself."]}, "run_times": ["a search for a fragment's layers with the learned potential PET-MAD (102 atoms): 2,171 s on 16 vCPUs (AMD EPYC).", "anneals by molecular dynamics, and relaxations with a learned potential, and not DFT (96 atoms): 147 s on one shared H100.", "relaxations with a learned potential, and not DFT, 2 runs (96 to 98 atoms): 1 to 9 s each on one shared H100.", "rev-vdW-DF2 relaxation of a slab in our DFT code, 10 runs (96 to 98 atoms): 87 to 686 s each on 16 vCPUs (AMD EPYC, Intel Xeon).", "rev-vdW-DF2 single point on a slab in our DFT code, with a search for lower electronic states, 4 runs (96 to 98 atoms): 23 to 815 s each on 16 vCPUs (AMD EPYC, Intel Xeon).", "a search for a fragment's poses with the learned potential PET-MAD (98 atoms): 290 s on 16 vCPUs (Intel Xeon).", "r²SCAN+rVV10 single point on a slab in our DFT code, with a search for lower electronic states, 2 runs (96 to 98 atoms): 101 to 120 s each on 16 vCPUs (AMD EPYC).", "optB88-vdW single point on a slab in our DFT code, with a search for lower electronic states, 2 runs (96 to 98 atoms): 63 to 137 s each on 16 vCPUs (AMD EPYC, Intel Xeon).", "RPBE single point on a slab in our DFT code, with a search for lower electronic states, 2 runs (96 to 98 atoms): 35 to 79 s each on 16 vCPUs (AMD EPYC, Intel Xeon).", "rev-vdW-DF2 force constants of an adsorbate by finite differences in our DFT code (98 atoms): 682 s on 16 vCPUs (Intel Xeon)."]}